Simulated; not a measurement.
{"formula": "Ag5(PO4)Te", "space_group": "P4/nmm", "property": "Seebeck coefficient against doping and temperature", "of": {"carriers": "electrons"}, "method": {"name": "Boltzmann equation at a constant relaxation time, on r²SCAN's bands with spin–orbit coupling", "program": "The DFT code and BoltzTraP2 26.3.1", "known_error": "In our tests on 18 doped crystals with gaps under 1 eV in r²SCAN, it missed 76 measured coefficients by 24 μV/K in the median, and nine in ten by under 100."}, "notes": ["BoltzTraP2 interpolated the bands from 307 k-points that symmetry leaves distinct, and misses further points near the edges by about 2 meV.", "Each mass is that of one parabolic band with as many electrons and the same conductivity or Seebeck coefficient. Those are of the electrons alone, and count the undoped crystal's own among them.", "The values without an axis are for grains of all orientations side by side.", "While one sign of carrier conducts, the coefficient depends on how the relaxation time changes with energy, and not on its length. The second set of values has scattering in proportion to the density of states, which in doped crystals missed measurements by more, nearly always falling short, and sometimes had the wrong sign.", "The highest power factor is sought among the dopings of 10¹⁷ to 10²¹ per cm³ that give the coefficient the carriers' own sign, and leave the Fermi level within 0.5 eV of the gap.", "Doping only moves the Fermi level in the static crystal's bands, which is crude at 10²¹ per cm³. Phonon drag and polarons are left out, and whether the crystal can be so doped or so heated isn't calculated.", "The remaining notes are on the crystal's structure and ground state.", "r²SCAN puts Cu's and Ag's filled d levels too high, so such a compound's gap is typically 0.8 to 1.5 eV too narrow, and can close."], "caution": "Some of these results are doubtful; see the notes after them.", "structure": {"origin_choice": 2, "cell": {"a": 6.986, "c": 7.387}, "sites": [["Ag", "2c", 0.25, 0.25, 0.0347], ["Ag", "8j", 0.0283, 0.0283, 0.2982], ["P", "2a", 0.75, 0.25, 0], ["O", "8i", 0.25, 0.5673, 0.8807], ["Te", "2c", 0.25, 0.25, 0.5112]], "relaxed_in": "r²SCAN", "starting_structure": "a calculated one from the Materials Project"}, "values": {"net_doping_per_cm3": [1e+18, 1e+19, 1e+20, 1e+21], "seebeck_coefficient_microvolt_per_K": {"300 K": [-335, -156, -48, null], "600 K": [-431, -242, -93, null], "900 K": [-249, -293, -132, null]}, "seebeck_coefficient_with_scattering_by_density_of_states_microvolt_per_K": {"300 K": [-279, -107, -20, null], "600 K": [-370, -182, -45, null], "900 K": [-374, -231, -73, null]}, "seebeck_coefficient_by_axis_microvolt_per_K": {"a": {"300 K": [-333, -153, -46, null], "600 K": [-427, -238, -91, null], "900 K": [-148, -287, -130, null]}, "c": {"300 K": [-338, -159, -50, null], "600 K": [-437, -246, -96, null], "900 K": [-425, -302, -135, null]}}, "conductivity_over_relaxation_time_1e18_per_ohm_m_s": {"300 K": [0.09, 0.86, 6.9, null], "600 K": [0.081, 0.79, 6.6, null], "900 K": [0.13, 0.73, 6.3, null]}, "conductivity_over_relaxation_time_by_axis_1e18_per_ohm_m_s": {"a": {"300 K": [0.081, 0.76, 5.8, null], "600 K": [0.071, 0.68, 5.6, null], "900 K": [0.12, 0.62, 5.3, null]}, "c": {"300 K": [0.11, 1.1, 9.0, null], "600 K": [0.1, 0.99, 8.7, null], "900 K": [0.14, 0.93, 8.3, null]}}, "undoped_seebeck_coefficient_microvolt_per_K": {"600 K": -79, "900 K": -33}, "undoped_seebeck_coefficient_with_scattering_by_density_of_states_microvolt_per_K": {"600 K": -571, "900 K": -386}, "undoped_seebeck_coefficient_by_axis_microvolt_per_K": {"a": {"600 K": 104, "900 K": 116}, "c": {"600 K": -527, "900 K": -401}}, "undoped_conductivity_over_relaxation_time_1e18_per_ohm_m_s": {"600 K": 0.0054, "900 K": 0.1}, "undoped_conductivity_over_relaxation_time_by_axis_1e18_per_ohm_m_s": {"a": {"600 K": 0.0058, "900 K": 0.11}, "c": {"600 K": 0.0047, "900 K": 0.088}}, "undoped_carriers_of_each_sign_per_cm3": {"600 K": 4.1e+16, "900 K": 8.5e+17}, "fermi_level_above_the_conduction_band_bottom_eV": {"300 K": [-0.03, 0.04, 0.22, null], "600 K": [-0.13, 0.0, 0.21, null], "900 K": [-0.22, -0.06, 0.18, null]}, "conductivity_mass_in_electron_masses": {"300 K": [0.31, 0.33, 0.41, null], "600 K": [0.35, 0.36, 0.43, null], "900 K": [0.39, 0.39, 0.45, null]}, "seebeck_mass_in_electron_masses": {"300 K": [0.29, 0.3, 0.35, null], "600 K": [0.31, 0.32, 0.36, null], "900 K": [0.33, 0.34, 0.37, null]}, "highest_power_factor_over_relaxation_time_1e10_W_per_m_K2_s": {"300 K": 2.1, "600 K": 6.0, "900 K": 11}, "doping_at_that_power_factor_per_cm3": {"300 K": 1e+19, "600 K": 5e+19, "900 K": 1e+20}, "seebeck_coefficient_at_that_power_factor_microvolt_per_K": {"300 K": -131, "600 K": -131, "900 K": -128}, "gap_of_these_bands_eV": 0.72}, "ground_state": {"method": "r²SCAN", "program": "dft", "energy_above_hull_meV_per_atom": 0, "magnetic_order": "none"}, "notes_on_the_results": {"notes": ["The undoped crystal's own electrons and holes change the coefficient by 10 μV/K or more up to 10¹⁸ per cm³ at 900 K, and the second set's often at heavier doping and lower temperature too. Those values hang on the gap, and on giving electrons and holes the same relaxation time. r²SCAN usually makes a gap too narrow. HSE06 gives these bands a gap of 1.37 eV.", "The bands have a gap of 0.72 eV, against a gap of 0.73 eV without spin–orbit coupling.", "Within 0.3 eV of their bottom, the conduction bands have minima at Γ (one valley).", "The undoped values hang on the gap, and the coefficient above all on the assumption that electrons and holes have the same relaxation time. At 600 K they hold only for a perfect crystal, since a real one's defects can outnumber so few carriers. At 300 K the gap is too wide for the sums to give them.", "A null Seebeck coefficient at one doping is where the Fermi level would lie over 0.5 eV beyond the gap, which wasn't calculated."]}, "run_times": {"this_property": ["r²SCAN+SOC single point with band energies, 5 runs (22 atoms, 54 k-points): from 20 s (bands at 6 k-points) to 2.0 min (bands at 107 k-points) on 16 vCPUs, summing to 6.0 min.", "BoltzTraP2, band interpolation and Boltzmann transport (22 atoms, 6 bands, 307 irreducible k-points): 7 s on 4 vCPUs (AMD EPYC).", "BoltzTraP2, band interpolation and search for valleys (22 atoms, 6 bands, 307 irreducible k-points): 6 s on 4 vCPUs (AMD EPYC).", "Together these used 97 vCPU-minutes."]}}